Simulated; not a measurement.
{"formula": "Y4InSnC2", "space_group": "P-6m2", "property": "orbital make-up of the electronic states", "method": {"name": "r²SCAN, with Löwdin's projections of the states", "program": "our DFT code", "known_error": "In our tests on 61 crystals, our DFT code and VASP agreed within 0.05 eV on a centre and 1 point on a share nine times in ten, but another choice of orbitals often changes a share by 10 to 60% of itself, and typically moves a centre by 0.1 eV, or by 0.3 for an early metal's d and 0.7 for a metal's p."}, "notes": ["Our DFT code projects the states on free atoms' orbitals, made orthogonal by Löwdin's method, and our own script averages over energy, so counts and shares are approximate.", "A shell's centre is the mean energy of the middle 80% of its filled states, over all its element's atoms, and its marks are the means around their 10% and 90% points. Its count includes its share of the bonds, so a formally empty shell has one too.", "Energies are from the Fermi level, and states are counted down to −17 eV. A shell may have gaps between its marks, so its centre is a mean and needn't be a level. Weight in a distant band can pull a mark far out, and the centre too.", "Densities of states are of both spins, and are converged to about 5%, except beside narrow peaks and in dips. Those at the Fermi level are averaged over about 0.1 eV, so beside a steep edge they take in its tail.", "The rest of the states lies in shells that aren't named, such as most elements' outer s, or in no orbital, as between the atoms. Most metals' empty p shells aren't projected on, so their neighbours' counts and shares take in part of that weight.", "The d shell of Y is wide enough to take in part of the neighbours' states, so its weight in the filled states and at the Fermi level can be too high.", "These states are calculated without spin–orbit coupling, which would split In 5p and Sn 5p."], "values": {"filled_shells": {"Y 4d": {"electrons_per_atom": 1.8, "centre_eV": null, "lower_mark_eV": null, "upper_mark_eV": -0.5}, "In 5s": {"electrons_per_atom": 1.3, "centre_eV": -4.73, "lower_mark_eV": -6.6, "upper_mark_eV": -2.2}, "In 5p": {"electrons_per_atom": 2.2, "centre_eV": -1.28, "lower_mark_eV": null, "upper_mark_eV": -0.2}, "Sn 5s": {"electrons_per_atom": 1.5, "centre_eV": -6.88, "lower_mark_eV": -8.4, "upper_mark_eV": -3.9}, "Sn 5p": {"electrons_per_atom": 2.8, "centre_eV": -1.77, "lower_mark_eV": null, "upper_mark_eV": -0.6}, "C 2p": {"electrons_per_atom": 3.4, "centre_eV": -1.57, "lower_mark_eV": -2.7, "upper_mark_eV": -0.9}}, "states_at_the_fermi_level_per_eV_per_atom": 0.3, "mean_states_per_eV_per_atom_in_ranges_from_the_fermi_level": {"−1.5 to 0 eV": 0.91, "−0.3 to 0 eV": 0.57, "0 to 0.3 eV": 0.3, "0 to 1.5 eV": 0.37}, "shares_at_the_fermi_level_percent": {"Y 4d": 42, "In 5p": 31, "Sn 5p": 14, "C 2p": 3, "In 5s": 3, "Sn 5s": 1, "the rest": 5}, "states_at_the_fermi_level_per_eV_per_atom_of_its_element": {"Y 4d": 0.25, "In 5s": 0.067, "In 5p": 0.75, "Sn 5s": 0.03, "Sn 5p": 0.33, "C 2p": 0.04}}, "structure": {"cell": {"a": 3.624, "c": 16.004}, "sites": [["Y", "2g", 0, 0, 0.3363], ["Y", "2h", "1/3", "2/3", 0.1679], ["In", "1a", 0, 0, 0], ["Sn", "1d", "1/3", "2/3", 0.5], ["C", "2i", "2/3", "1/3", 0.2536]], "relaxed_in": "r²SCAN", "starting_structure": "a calculated one from the Open Quantum Materials Database"}, "ground_state": {"method": "r²SCAN", "program": "our DFT code", "energy_above_hull_meV_per_atom": 86, "magnetic_order": "none"}, "notes_on_the_results": {"notes": ["Part of Y 4d lies far down, among the s bands, which pull its lower mark down to −7.8 eV, and can pull its centre too, which comes out at −2.15 eV, so neither is given as a value.", "Part of In 5p lies far down, among the s bands, which pull its lower mark down to −5.0 eV, so that isn't given as a value.", "Part of Sn 5p lies far down, among the s bands, which pull its lower mark down to −4.5 eV, so that isn't given as a value.", "Within 1.5 eV of the Fermi level the density of states, per eV and atom and averaged over about 0.1 eV, is highest (1.71) at −1.35 eV. It stays above half of that from −1.53 to −0.83 eV, which reaches beyond those 1.5 eV. Within 1.5 eV of the Fermi level it is lowest (0.23) at +0.10 eV."]}, "run_times": {"this_property": ["Our DFT code, r²SCAN single point with density of states (8 atoms, 363 k-points, 1,764-point k-mesh for the density of states): 40 s on 4 vCPUs (AMD EPYC)."]}}